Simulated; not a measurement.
{"formula": "La3Ni3Zn", "space_group": "Cmcm", "property": "dilute substitutional solute", "of": {"solute": "Al"}, "method": {"name": "r²SCAN supercell, relaxed in a fixed cell and corrected for its strain", "program": "dft", "known_error": "In pure non-magnetic metals, plain r²SCAN missed 22 measured heats of solution by 0.13 eV on average and up to 0.5, 32 changes of volume by 0.6 Å³ and up to 3.8, with transition metals' the worst, and 18 bindings with a vacancy by 0.07 eV and up to 0.2, and all three heats at saturation were 0.3 to 0.7 eV too high; no compound was checked."}, "notes": ["One atom of Al took the place of one of Zn or Ni or La in a supercell of 70 atoms that repeats every 10.1 Å, and the atoms were relaxed in the fixed cell. Each of five unlike sites was calculated.", "An element's sites are numbered in the order in which the structure lists them."], "values": {"replaces": "Zn", "heat_of_solution_from_its_element_eV": -0.94, "chemical_potential_of_the_replaced_atom_for_that_heat_from_its_element_eV": -0.55, "heat_of_solution_at_saturation_eV": 0.13, "change_of_volume_Å3_per_solute_atom": 2.8}, "structure": {"cell": {"a": 4.284, "b": 10.061, "c": 13.655}, "sites": [["La", "4c", 0, 0.0067, 0.25], ["La", "8f", 0, 0.2877, 0.1043], ["Ni", "4c", 0, 0.7034, 0.25], ["Ni", "8f", 0, 0.4286, 0.5829], ["Zn", "4a", 0, 0, 0]], "relaxed_in": "r²SCAN", "starting_structure": "a calculated one from the Materials Project"}, "ground_state": {"method": "r²SCAN", "program": "dft", "energy_above_hull_meV_per_atom": 0, "magnetic_order": "none"}, "notes_on_the_results": {"notes": ["Its heat of solution on Zn is −0.94 eV, counted from fcc Al (space group Fm-3m), so dissolving it gives off heat. That is for the growth of the host that favours the solute most, with a chemical potential, counted from the element at 0 K, of −0.55 eV for Zn, in equilibrium with solid LaNi from the Materials Project, solid La₁₁Ni₄Zn₉ from Alexandria and solid La₃Ni₄Zn₂ from OQMD. The heat would be −0.55 eV on Ni1, −0.27 eV on Ni2, −0.12 eV on La1 and −0.03 eV on La2, in the growth that favours each. At saturation the heat on Zn is 0.13 eV, with chemical potentials, counted from the elements at 0 K, of −1.07 eV for Al and −0.55 eV for Zn, in equilibrium with solid LaNi from the Materials Project, solid La₁₁Ni₄Zn₉ from Alexandria, solid La₃Ni₄Zn₂ from OQMD and solid LaNi₂Al from Alexandria. That heat depends on how stable solid La₁₁Ni₄Zn₉, solid La₃Ni₄Zn₂ and solid LaNi₂Al really are, for which only a predicted structure was used. The higher the heat at saturation, the less dissolves.", "With the Al on Zn, relaxing moves the nearest atoms: 4 Ni by 0.01 Å inwards. The Al stays on the site, and as nearest neighbours has 4 Ni at 2.52 Å. By the cell's stress and the host's bulk modulus, each atom of Al would swell the crystal by 2.8 Å³, or 13% of a mean atom's volume. This state has no moments, and no run started with one on the solute.", "On Ni1 the Al would change the volume by +11.8 Å³, and has 2 Ni at 2.53 Å and 7 La at 3.05 to 3.37 Å. On Ni2 it would change the volume by +10.7 Å³, and has 2 Ni at 2.56 to 2.69 Å, 2 Zn at 2.56 Å and 2 La at 3.14 Å. On La1 it would change the volume by −10.1 Å³, and has 7 Ni at 2.57 to 3.71 Å, 2 Zn at 3.09 to 4.01 Å and 6 La at 3.20 to 3.46 Å. On La2 it would change the volume by −16.1 Å³, and has 6 Ni at 2.70 to 2.85 Å, 3 Zn at 3.10 to 3.52 Å and 5 La at 3.22 to 3.46 Å.", "No site between the atoms was calculated. Each cell was relaxed again after the Al had been pushed 0.3 Å off its place, so that no symmetry could hold it. That lowered the cell's energy by 0.03 eV for the lone Al on La1, and the results above are for that form. A lower form may still have been missed. Zero-point motion and the entropy of vibrations are left out."]}, "run_times": {"this_property": ["Choice of a supercell: 4 s on 16 vCPUs (AMD EPYC).", "r²SCAN single point, 19 runs: from 95 s (14 atoms, 600 k-points) to 12 min (70 atoms, 18 k-points, spin-polarised) on 16 vCPUs, summing to 95 min.", "r²SCAN relaxation in a fixed cell, 16 runs (70 atoms, 18 k-points): from 46 s (4 steps) to 4.5 min (6 steps) on 16 vCPUs (AMD EPYC), summing to 37 min.", "Together these used 35 vCPU-hours.", "Its runs, timed or not, include those on the perfect crystal, but not any shared ones behind its elements' energies and its competing phases."]}}